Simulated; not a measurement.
{"formula": "KTl2Cu2F7", "space_group": "I4/mmm", "property": "band gap", "method": {"name": "HSE06, without phonons or spin–orbit coupling", "program": "dft", "known_error": "In our tests on 44 magnetic insulators of 3d metals, HSE06 missed the measured gap, mostly an edge of absorption, by 0.7 eV on average, and was usually too wide."}, "notes": ["Whether the gap is direct is judged in the zone of the magnetic cell, which is twice as large as the crystal's primitive cell and folds its bands.", "Spin–orbit coupling, which is left out, may narrow this gap.", "In our tests on 202 insulators with thallium, it took 0.15 eV off the gap in the median, and up to 1.0.", "Excitations within a partly filled d shell can absorb light far below this gap.", "HSE06 with spin–orbit coupling isn't set up here for magnets.", "The remaining notes are on the crystal's structure and ground state.", "Without a U, r²SCAN can turn an insulating oxide or halide with moments into a metal.", "r²SCAN can give a metal moments that are too large, or that the real one lacks, and can choose the wrong order."], "caution": "The crystal's structure or ground state is in some doubt; see the notes after the results.", "values": {"band_gap_eV": 2.63, "gap_type": "indirect", "least_direct_gap_eV": 3.68, "band_gap_with_spin_orbit_eV": null, "sizes_of_the_largest_moments_within_atomic_spheres_μB": {"Cu": 0.83}}, "structure": {"cell": {"a": 4.113, "c": 21.457}, "sites": [["K", "2a", 0, 0, 0], ["Tl", "4e", 0, 0, 0.1819], ["Cu", "4e", 0, 0, 0.4095], ["F", "2b", 0, 0, 0.5], ["F", "4e", 0, 0, 0.3206], ["F", "8g", 0, 0.5, 0.0892]], "relaxed_in": "r²SCAN", "starting_structure": "a calculated one from the Alexandria database"}, "ground_state": {"method": "r²SCAN", "program": "dft", "energy_above_hull_meV_per_atom": 20, "band_gap_eV": 0.0, "band_gap_with_spin_orbit_eV": 0.0, "magnetic_order": "antiferromagnetic"}, "notes_on_the_results": {"notes": ["The structure was relaxed as a metal's, since r²SCAN leaves it no gap.", "The remaining notes are on the crystal's structure and ground state.", "The Cu ions lie on a symmetry axis and, by a rough count from the net moment, may have their d level partly filled, and no run started from a Jahn–Teller distortion that alternates from ion to ion. So r²SCAN could have missed a gap that needs such a distortion, or an order of the orbitals or charges."]}, "run_times": {"this_property": ["HSE06 single point with band energies (24 atoms, 50 k-points, bands at 2 k-points, spin-polarised): 71 s on 16 vCPUs (Intel Xeon)."]}}